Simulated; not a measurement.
{"formula": "V2MoMn3", "space_group": "P4/mmm", "property": "Bader charges", "method": {"name": "r²SCAN, with Bader's analysis of the density", "program": "our DFT code", "known_error": "In our tests on over 100 crystals, our DFT code's and VASP's mean charges of an element differed by 0.01 e in the median, and by about 0.3 e at most, in perchlorates, where our DFT code's match a calculation with all the electrons."}, "notes": ["Sites are numbered by element in the order of the structure's list, and are given only where an element's atoms differ by 0.05 e or more.", "A Bader charge is not an oxidation state: in a salt it's usually smaller, and in an alloy it also counts how the atoms share the space.", "Our own script averages the atoms' charges, and gives any maximum of the density on a bond between two like atoms of a non-metal or metalloid to those atoms.", "Electrons between the atoms, as in an electride, count as an atom's unless the density has a maximum there.", "The remaining notes are on the crystal's structure and ground state.", "r²SCAN can give a metal moments that are too large, or that the real one lacks, and can choose the wrong order.", "r²SCAN's large moments on V made several metals' volumes over 5% too large in our tests."], "values": {"mean_charges_e": {"V": 0.6, "Mo": -0.08, "Mn": -0.38}, "charges_of_unlike_sites_e": {"Mn1": -0.58, "Mn2": -0.28}, "mean_basin_volumes_Å3": {"V": 11.5, "Mo": 16.4, "Mn": 13.9}}, "structure": {"cell": {"a": 2.971, "c": 9.171}, "sites": [["V", "2g", 0, 0, 0.3364], ["Mo", "1a", 0, 0, 0], ["Mn", "1d", 0.5, 0.5, 0.5], ["Mn", "2h", 0.5, 0.5, 0.1751]], "relaxed_in": "r²SCAN", "starting_structure": "a calculated one from the Alexandria database"}, "ground_state": {"method": "r²SCAN", "program": "our DFT code", "energy_above_hull_meV_per_atom": 88, "magnetic_order": "ferrimagnetic"}, "run_times": {"this_property": ["Our DFT code, r²SCAN single point with Bader charges (6 atoms, 1,152 k-points, spin-polarised): 77 s on 4 vCPUs (Intel Xeon)."]}}